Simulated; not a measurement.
{"formula": "CaMgGe", "space_group": "Pnma", "property": "Seebeck coefficient against doping and temperature", "of": {"carriers": "electrons"}, "method": {"name": "Boltzmann equation at a constant relaxation time, on HSE06's bands with spin–orbit coupling, as our own script fitted them to its levels and r²SCAN's", "program": "The DFT code and BoltzTraP2 26.3.1", "known_error": "In our tests on 16 doped crystals with gaps under 1 eV in r²SCAN, it missed 66 measured coefficients by 20 μV/K in the median, and nine in ten by under 70. Our checks add no k-points between the lines that a note describes, so a value can occasionally be off by several times what they show, above all where many bands cross near an edge, as in a supercell."}, "notes": ["Each mass is that of one parabolic band with as many electrons and the same conductivity or Seebeck coefficient. Those are of the electrons alone, and count the undoped crystal's own among them.", "The values without an axis are for grains of all orientations side by side.", "While one sign of carrier conducts, the coefficient depends on how the relaxation time changes with energy, and not on its length. The second set of values has scattering in proportion to the density of states, which in doped crystals missed measurements by more, nearly always falling short, and sometimes had the wrong sign.", "Doping only moves the Fermi level in the static crystal's bands, which is crude at 10²¹ per cm³. Phonon drag and polarons are left out, and whether the crystal can be so doped or so heated isn't calculated."], "caution": "Some of these results are doubtful; see the notes after them.", "values": {"net_doping_per_cm3": [1e+18, 1e+19, 1e+20, 1e+21], "seebeck_coefficient_microvolt_per_K": {"300 K": [-495, -310, -137, -50], "600 K": [null, -327, -229, -93], "900 K": [-39, -124, -270, -128]}, "seebeck_coefficient_with_scattering_by_density_of_states_microvolt_per_K": {"300 K": [-397, -259, -88, -25], "600 K": [184, null, -154, -46], "900 K": [123, 95, -137, -71]}, "seebeck_coefficient_by_axis_microvolt_per_K": {"a": {"300 K": [null, null, null, -68], "600 K": [null, null, null, -112], "900 K": [null, null, null, -142]}, "b": {"300 K": [null, null, null, -55], "600 K": [null, null, null, -97], "900 K": [null, null, null, -131]}, "c": {"300 K": [null, null, null, -35], "600 K": [-200, null, -208, -79], "900 K": [-112, -186, -254, -118]}}, "conductivity_over_relaxation_time_1e18_per_ohm_m_s": {"300 K": [0.06, 0.59, 5.6, 47], "600 K": [0.37, 0.65, 5.3, 46], "900 K": [1.6, 1.7, 5.2, 44]}, "conductivity_over_relaxation_time_by_axis_1e18_per_ohm_m_s": {"a": {"300 K": [null, null, null, 25], "600 K": [0.4, null, null, 25], "900 K": [1.6, 1.4, null, 24]}, "b": {"300 K": [null, null, null, 66], "600 K": [null, null, null, 63], "900 K": [1.6, null, null, 60]}, "c": {"300 K": [null, null, null, 51], "600 K": [0.41, null, 7.6, 50], "900 K": [1.7, 1.9, 6.7, 49]}}, "undoped_seebeck_coefficient_microvolt_per_K": {"300 K": null, "600 K": null, "900 K": -29}, "undoped_seebeck_coefficient_with_scattering_by_density_of_states_microvolt_per_K": {"300 K": 411, "600 K": 198, "900 K": 125}, "undoped_seebeck_coefficient_by_axis_microvolt_per_K": {"a": {"300 K": null, "600 K": null, "900 K": null}, "b": {"300 K": null, "600 K": null, "900 K": null}, "c": {"300 K": null, "600 K": null, "900 K": -103}}, "undoped_conductivity_over_relaxation_time_1e18_per_ohm_m_s": {"300 K": 0.011, "600 K": 0.38, "900 K": 1.6}, "undoped_conductivity_over_relaxation_time_by_axis_1e18_per_ohm_m_s": {"a": {"300 K": 0.015, "600 K": 0.45, "900 K": 1.7}, "b": {"300 K": null, "600 K": null, "900 K": 1.6}, "c": {"300 K": null, "600 K": 0.39, "900 K": 1.7}}, "undoped_carriers_of_each_sign_per_cm3": {"300 K": 6.7e+16, "600 K": 2.9e+18, "900 K": 1.5e+19}, "fermi_level_above_the_conduction_band_bottom_eV": {"300 K": [-0.09, -0.03, 0.06, 0.25], "600 K": [-0.17, -0.11, 0.02, 0.24], "900 K": [-0.19, -0.17, -0.04, 0.22]}, "conductivity_mass_in_electron_masses": {"300 K": [0.48, 0.48, 0.5, 0.59], "600 K": [0.52, 0.52, 0.53, 0.61], "900 K": [0.56, 0.56, 0.57, 0.63]}, "seebeck_mass_in_electron_masses": {"300 K": [1.1, 1.1, 1.2, 1.7], "600 K": [null, 1.3, 1.3, 1.7], "900 K": [1.4, 1.4, 1.5, 1.6]}, "highest_power_factor_over_relaxation_time_1e10_W_per_m_K2_s": {"300 K": 12, "600 K": null, "900 K": 73}, "doping_at_that_power_factor_per_cm3": {"300 K": 7e+20, "600 K": null, "900 K": 9e+20}, "seebeck_coefficient_at_that_power_factor_microvolt_per_K": {"300 K": -61, "600 K": null, "900 K": -133}, "with_a_coefficient_of_at_least_100_microvolt_per_K": {"highest_power_factor_over_relaxation_time_1e10_W_per_m_K2_s": {"300 K": 11}, "doping_at_that_power_factor_per_cm3": {"300 K": 2e+20}, "seebeck_coefficient_at_that_power_factor_microvolt_per_K": {"300 K": -101}}, "gap_of_these_bands_eV": 0.27}, "structure": {"cell": {"a": 7.5, "b": 4.439, "c": 8.33}, "sites": [["Ca", "4c", 0.0197, 0.25, 0.1805], ["Mg", "4c", 0.1428, 0.25, 0.5634], ["Ge", "4c", 0.2691, 0.25, 0.8856]], "relaxed_in": "r²SCAN", "starting_structure": "a calculated one from the Materials Project"}, "ground_state": {"method": "r²SCAN", "program": "dft", "energy_above_hull_meV_per_atom": 0, "magnetic_order": "none"}, "notes_on_the_results": {"notes": ["The bands are r²SCAN's, corrected by a fit to HSE06's own levels at 51 k-points. Near the edges the fit misses a point that is left out of it by about 4 meV, on average.", "The bands have a gap of 0.27 eV, against a gap of 0.17 eV in r²SCAN with spin–orbit coupling. HSE06 was made self-consistent on a thin k-mesh, which can widen a narrow gap by about 0.05 eV.", "Within 0.3 eV of their bottom, the conduction bands have minima at the zone-boundary point k = (0, 0.5, 0.5) (one valley, shared by 2 bands), at Γ (one valley, 0.10 eV higher) and at a point near k = (0, 0.39, 0) (2 valleys, 0.19 eV higher). Here k is in the reciprocal axes of the conventional cell. Valleys with a barrier of under 15 meV between them count as one. Where two bands cross, the interpolation can make the crossing look like a valley.", "The sums count the calculated bands' states within 1.2 eV of the band edges, with BoltzTraP2's limit on the Fermi function's argument (fd._FD_XMAX) set to 60. For the second set, our script finds the mean squared velocity at each energy in bins of 0.005 meV, on up to eight randomly shifted k-meshes.", "BoltzTraP2 interpolated the bands from 1,369 k-points that symmetry leaves distinct, and misses further points near the edges by about 2 meV. The crystal's lattice planes lie up to 8.3 Å apart, so each k-point near a band edge was put on a line of 12 across the zone, at right angles to those planes. As a check, the sums were repeated with lines of half as many, and with a Fourier series that is smoother from one line to the next, and on a coarser mesh of the interpolated bands, each time with other random shifts. That changes the given tables of Seebeck coefficients and conductivities by 5% or less, with a coefficient's size taken as at least 86 μV/K and at most 500. Any that it changes by over 5%, or doesn't give, is null, as is an axis's coefficient wherever its conductivity is. So is any mass or power factor that rests on one, or itself changes by over 10%, or whose best doping isn't settled.", "The undoped crystal's own electrons and holes change the coefficient by 10 μV/K or more up to 10¹⁸ per cm³ at 300 K, up to 10¹⁹ at 600 K and up to 10²⁰ at 900 K, and the second set's often at heavier doping and lower temperature too. Those values hang on the gap, and on giving electrons and holes the same relaxation time.", "The undoped values hang on the gap, and the coefficient above all on the assumption that electrons and holes have the same relaxation time. At 900 K the two sets disagree even in its sign, so the bands alone don't settle it. At 300 K they hold only for a perfect crystal, since a real one's defects can outnumber so few carriers.", "The highest power factor is sought among the dopings of 10¹⁷ to 10²¹ per cm³ that give the coefficient the carriers' own sign, and leave the Fermi level within 0.5 eV of the gap. At 300 K its coefficient is under 100 μV/K in size, so the carriers' own conduction of heat would leave a poor thermoelectric.", "The remaining notes are on the crystal's structure and ground state.", "Learned potentials relaxed some other structures of this formula and put them higher, and DFT didn't calculate them, so one may still be lower.", "In r²SCAN, a gap as narrow as this crystal's is often half the real one, or less."]}, "run_times": {"this_property": ["r²SCAN+SOC single point with band energies, 17 runs (12 atoms, 72 k-points): from 12 s (bands at 9 k-points) to 1.9 min (bands at 102 k-points) on 16 vCPUs, summing to 14 min.", "Gaussian-process model of a hybrid's correction to the bands, 4 runs: 1 to 2 s each on 4 vCPUs (AMD EPYC), summing to 7 s.", "HSE06+SOC single point with band energies, 3 runs (12 atoms, 16 k-points, light settings): from 2.5 min (bands at 12 k-points) to 3.8 min (bands at 18 k-points) on 16 vCPUs (AMD EPYC), summing to 8.8 min.", "BoltzTraP2, band interpolation and Boltzmann transport, 4 runs (12 atoms, 9 bands): from 30 s to 77 s (both of those: 1,369 irreducible k-points) on 4 vCPUs (Intel Xeon), summing to 3.8 min.", "BoltzTraP2, band interpolation and search for valleys (12 atoms, 9 bands, 454 irreducible k-points): 13 s on 4 vCPUs (Intel Xeon).", "Together these used 6.3 vCPU-hours."]}}